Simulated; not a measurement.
{"formula": "LaH2At", "space_group": "Pmmn", "property": "spin–orbit splittings at the band edges", "method": {"name": "r²SCAN with spin–orbit coupling", "program": "dft", "known_error": "In our tests on 11 semiconductors with no atom heavier than tellurium, r²SCAN's split-off energies were typically 5% under the measured ones (in Carrier and Wei, arXiv:cond-mat/0403409), while its gaps are usually too narrow, and its spin splittings have had only one test against measurement (Sakano et al., arXiv:1205.3005)."}, "notes": ["The bands, and so the gap, were made self-consistent with spin–orbit coupling, with no atom moved.", "The crystal has an inversion, which with time reversal keeps every level twofold, so no band's spins are split.", "Coordinates of k are in the reciprocal axes of the conventional cell.", "The remaining notes are on the crystal's structure and ground state.", "Nearly all the compounds of At from which the hull is built are copies of like elements' compounds, so a missing competing phase is likelier than usual.", "Spin–orbit coupling, left out unless a result names it, is strong in At. In our r²SCAN tests it raised four astatides' formation energies by 0.2 eV per At atom, lowered KAtF₄'s by as much, and narrowed the astatides' gaps by up to 0.9 eV.", "The gap in r²SCAN is typically 20 to 30% too narrow, by our tests.", "With spin–orbit coupling a gap in r²SCAN is usually too narrow, so it needn't be nearer the real one than the gap without."], "structure": {"origin_choice": 2, "cell": {"a": 4.115, "b": 6.48, "c": 5.988}, "sites": [["La", "2a", 0.25, 0.25, 0.1123], ["H", "4e", 0.25, 0.5591, 0.9108], ["At", "2b", 0.25, 0.75, 0.3927]], "relaxed_in": "r²SCAN", "starting_structure": "a guess, made by putting other elements into another crystal's structure, with its cell estimated from like compounds, by learned potentials and a fit to DFT's volumes"}, "values": {"r²SCAN_gap_without_the_coupling_eV": 2.5, "r²SCAN_gap_with_the_coupling_eV": 1.8, "valence_top_at": "zone-boundary point k = (0, 0, 0.5)", "conduction_bottom_at": "near k = (0.47, 0, 0.5)", "valence_spin_splitting_meV": 0, "valence_spin_splitting_coefficient_α_eV_Å": 0, "conduction_spin_splitting_meV": 0, "conduction_spin_splitting_coefficient_α_eV_Å": 0}, "ground_state": {"method": "r²SCAN", "program": "dft", "energy_above_hull_meV_per_atom": 24, "magnetic_order": "none"}, "notes_on_the_results": {"notes": ["Without the coupling, neither edge is a threefold level that lies clear of the other bands, so no split-off energy is given."]}, "run_times": {"this_property": ["r²SCAN+SOC single point with band energies (8 atoms, 60 k-points, with a search for the band edges over many further k-points): 82 s on 16 vCPUs (Intel Xeon)."]}}